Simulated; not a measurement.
{"formula": "B6N6H10", "space_group": "C2/c", "property": "relaxed structure and formation energy", "method": {"name": "r²SCAN+rVV10", "program": "dft", "known_error": "On molecular and organic crystals with hydrogen in our tests, none with a Hubbard U, it put 14 formation energies 0.1 eV per atom below their measured enthalpies, and made volumes 5% too small, on average. Its competing phases and elements may have used any of our builds. Put on one zero, their energies agreed within 0.13 meV per atom in nine of ten, but about one magnetic run in fifty ended in another state."}, "notes": ["The hull is built from a list of measured and predicted phases of these elements, in the same method. Most of those were relaxed by a learned potential and then loosely by DFT, which in a few left the potential's cell as it was.", "The formation energy leaves out zero-point energy, which matters with so much hydrogen, and in our tests those of compounds rich in N–H bonds lay 0.06 to 0.19 eV per atom below their measured enthalpies.", "The cohesive energy is relative to free atoms, and not to free molecules.", "A label such as B1 counts that element's sites, in the structure's order.", "Our list of phases has no other structure of this formula, so none was compared.", "The relaxed crystal is itself among the listed phases, one from the Materials Project.", "In a crystal of molecules, the gap in r²SCAN+rVV10 was typically 35 to 45% narrower than by G₀W₀ in our tests."], "values": {"formation_energy_eV_per_atom": -0.647, "energy_above_hull_meV_per_atom": 123, "cohesive_energy_eV_per_atom": 4.74, "band_gap_eV": 4.72, "gap_is_direct": false, "least_direct_gap_eV": 4.82, "density_g_per_cm3": 1.32, "volume_Å3_per_atom": 9.12, "magnetic_order": "none", "dimensions_of_bonding": 0, "is_polar": false, "nearest_neighbours_Å": {"N–H": 1.01, "B–H": 1.2, "B–N": 1.42}, "neighbours": {"B1, B3 and B4": "1 H at 1.20 Å and 2 N at 1.42 to 1.44 Å (N–B–N 116 to 120°)", "B2": "3 N (2 at 1.43 and 1 at 1.47 Å)", "N1": "3 B (2 at 1.44 and 1 at 1.47 Å)", "N2, N3 and N4": "1 H at 1.01 Å and 2 B at 1.42 to 1.43 Å (B–N–B 121 to 123°)", "H1, H5 and H6": "1 B at 1.20 Å", "H2": "1 N at 1.01 Å, facing 2 N at 3.06 Å (N–H···N 120°, beyond van der Waals contact)", "H3 and H4": "1 N at 1.01 Å"}, "lowest_mixture_of_other_formulas": [{"formula": "BN", "space_group": "P6_3/mmc", "share_of_atoms": 0.545, "formation_energy_eV_per_atom": -1.409, "structure_is_from": "the Materials Project"}, {"formula": "H2", "space_group": "I4/mmm", "share_of_atoms": 0.455, "formation_energy_eV_per_atom": -0.004, "structure_is_from": "the Materials Project"}], "energy_above_that_mixture_meV_per_atom": 123}, "structure": {"cell": {"a": 9.141, "b": 20.083, "c": 5.275, "beta": 124.02}, "sites": [["B", "4e", 0, 0.0743, 0.25], ["B", "4e", 0, 0.2928, 0.25], ["B", "8f", 0.0855, 0.1825, 0.1339], ["B", "8f", 0.0886, 0.4016, 0.1379], ["N", "4e", 0, 0.2197, 0.25], ["N", "4e", 0, 0.4364, 0.25], ["N", "8f", 0.0794, 0.1118, 0.1284], ["N", "8f", 0.0829, 0.3309, 0.1335], ["H", "4e", 0, 0.0148, 0.25], ["H", "4e", 0, 0.4866, 0.25], ["H", "8f", 0.1394, 0.0874, 0.0432], ["H", "8f", 0.1441, 0.3067, 0.0505], ["H", "8f", 0.1621, 0.2102, 0.0395], ["H", "8f", 0.1654, 0.4313, 0.0484]], "relaxed_in": "r²SCAN+rVV10", "before_relaxation": {"source": "a calculated one from the Materials Cloud three-dimensional crystals database, as copied in the data set Massive Atomic Diversity", "space_group": "C2/c", "cell": {"a": 9.158, "b": 20.194, "c": 5.41, "beta": 120.96}, "sites": [["B", "4e", 0, 0.076, 0.25], ["B", "4e", 0, 0.2934, 0.25], ["B", "8f", 0.085, 0.1837, 0.1319], ["B", "8f", 0.0875, 0.4016, 0.1344], ["N", "4e", 0, 0.2206, 0.25], ["N", "4e", 0, 0.4362, 0.25], ["N", "8f", 0.0808, 0.1134, 0.1298], ["N", "8f", 0.0837, 0.3312, 0.134], ["H", "4e", 0, 0.0163, 0.25], ["H", "4e", 0, 0.4866, 0.25], ["H", "8f", 0.1415, 0.0888, 0.0435], ["H", "8f", 0.1457, 0.3065, 0.0506], ["H", "8f", 0.1599, 0.2117, 0.0318], ["H", "8f", 0.1621, 0.4315, 0.0381]]}}, "notes_on_the_results": {"notes": ["DFT reaches this structure both by itself and after a learned potential has taken the relaxation's first steps. No distortion of lower symmetry was looked for, except any that an order of spins or orbitals brings, so the crystal may be unstable against one.", "Through their 2 N, B1 and B4 each share corners with 2 B (B–N–B 121 to 123°). Through its 3 N, B2 shares corners with 4 B (B–N–B 121 to 123°). Through its 2 N, B3 shares corners with 3 B (B–N–B 118 to 123°).", "The strongest bonds, judged by their lengths, form separate B₆N₆H₁₀ groups, and the shortest contact between those is H–H at 2.10 Å. Between atoms other than H it is B–N at 3.33 Å.", "The formation energy is relative to α-rhombohedral B, N₂ molecules and H₂ molecules.", "No moments survive from a start with parallel spins.", "The band gap is indirect, from Γ to a point near k = (0.12, 0, 0.28). The least direct gap lies at Γ. Here k is in the reciprocal axes of the conventional cell."]}, "run_times": {"relaxation_and_ground_state": ["The learned potential PET-MAD, first guess at the structure, which DFT may not use (44 atoms): 24 s on 4 vCPUs (AMD EPYC).", "r²SCAN+rVV10 single point, 2 runs (44 atoms, spin-polarised): 9 s (24 k-points) and 12 s (36 k-points) on 16 vCPUs (AMD EPYC).", "r²SCAN+rVV10 relaxation, 5 runs (44 atoms): from 8 s (36 k-points, 2 steps) to 15 s (24 k-points, 10 steps) on 16 vCPUs (AMD EPYC), summing to 53 s.", "r²SCAN+rVV10 single point with band energies, 3 runs (44 atoms, 36 k-points): from 5 s (bands at 15 k-points) to 12 s (bands at 67 k-points) on 16 vCPUs (AMD EPYC), summing to 27 s.", "Together these used 29 vCPU-minutes."]}}